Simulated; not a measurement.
{"conductor": "Rh (fcc)", "boundary": "Σ3 (11 11 -1)/(115)[1-10] asymmetric tilt boundary", "disorientation_deg": 60.0, "series": ["The resistance of grain boundaries in Rh (fcc): the misorientation of the (111) twin, on other planes through [1-10]", "The resistance of the Σ3 (11 11 -1)/(115)[1-10] asymmetric tilt boundary in cubic conductors"], "method": "Landauer transmission at zero bias between two semi-infinite perfect crystals, from plane-wave PAW DFT in our DFT code, in r²SCAN, PBEsol and LAK (the meta-GGA of Lebeda, Aschebrock and Kümmel), all on one structure. The junction's potential comes from a slab of 245 atoms, with about 15 Å or more of each crystal, k-points that span 38 Å or more, a Gaussian smearing of 0.1 eV and no search for lower electronic states. Each crystal's potential comes from a bulk run of its own. The plane waves fade out smoothly around 450 eV in r²SCAN, 360 eV in PBEsol and 570 eV in LAK. The conductance per area, G, is averaged over the electrons' energies at 300 K, with the atoms at rest, and is summed over 323 inequivalent k-points in r²SCAN, which the program refined. With G₁ and G₂ the perfect crystals' ballistic conductances, the specific resistance is 1/G − (1/G₁ + 1/G₂)/2, a formula that takes the arriving electrons' directions to be randomised. 1 fΩ m² is 10⁻¹⁵ Ω m². In r²SCAN, PBEsol and LAK we left out the program's second self-consistent run, at 300 K and on refined k-points.", "structure_found_by": "The clean boundary is flat, ordered and at 0 K. 7,843 trials on interatomic potentials, ranked by the learned potential PET-MAD, proposed its forms. r²SCAN relaxed the best in a periodic bicrystal, whose boundaries are about 17 Å apart, and this is the lowest that ended soundly, or the simplest that ties with it. It was then set between two perfect crystals at r²SCAN's lattice, which were held at the offset of that bicrystal's grains, and r²SCAN relaxed the 29 Å between them again, in a slab with about 7 Å or more of each.", "tests": "On 15 ordered grain boundaries in 11 conductors, 25 Å of each crystal in the slab changed the resistance by at most 0.5%. Relaxing a region about 10 Å thicker around each of those boundaries changed its resistance by at most 2%. As a second code, SIESTA with TBtrans repeated 200 of our smaller ordered boundaries in PBEsol, on the same structures and by the same formula. Of those, 95 had a guest, and 183 were drawn at random. It gave no result on 2 more. Our DFT code's whole resistance differed from SIESTA's by a median 1.3%, and by at most 20%.", "lab_check": "This method missed its lab check. As a share of what measured polycrystals show for each boundary crossed, which is itself uncertain by up to twofold, the median resistance of clean coincidence boundaries was about 90% in Al, 20% in Cu and 20% in Ni. Against less certain measurements it was about 50% in Au and 80% in Mo. Aluminium's coherent twin resisted 9 times as much as in its one measurement, in each of two programs. Earlier studies by this method missed too, as real boundaries in bulk metals resisted more than the calculated ones.", "doubts": ["Some of these results are doubtful; see the notes after them."], "results": {"r²SCAN": {"specific_resistance_fOhm_m2": 0.249, "conductance_per_fOhm_m2": 1.48, "perfect_crystal's_ballistic_conductance_per_fOhm_m2": {"lower grain": 2.32, "upper grain": 2.37}, "percent_of_channels_reflected": {"lower grain": 36.1, "upper grain": 37.6}, "percent_that_must_reflect_for_want_of_a_channel_at_the_same_wavevector_of_this_cell": {"lower grain": 4.0, "upper grain": 6.0}, "program's_estimate_of_the_k_sum's_error_in_the_conductance_percent": 0.7}, "PBEsol": {"specific_resistance_fOhm_m2": 0.256, "conductance_per_fOhm_m2": 1.458, "perfect_crystal's_ballistic_conductance_per_fOhm_m2": {"lower grain": 2.3, "upper grain": 2.36}, "percent_of_channels_reflected": {"lower grain": 36.6, "upper grain": 38.1}, "percent_that_must_reflect_for_want_of_a_channel_at_the_same_wavevector_of_this_cell": {"lower grain": 4.0, "upper grain": 6.0}, "program's_estimate_of_the_k_sum's_error_in_the_conductance_percent": 0.8}, "LAK": {"specific_resistance_fOhm_m2": 0.237, "conductance_per_fOhm_m2": 1.517, "perfect_crystal's_ballistic_conductance_per_fOhm_m2": {"lower grain": 2.34, "upper grain": 2.39}, "percent_of_channels_reflected": {"lower grain": 35.3, "upper grain": 36.6}, "percent_that_must_reflect_for_want_of_a_channel_at_the_same_wavevector_of_this_cell": {"lower grain": 4.0, "upper grain": 6.0}, "program's_estimate_of_the_k_sum's_error_in_the_conductance_percent": 0.8}}, "range_across_methods_as_percent_of_their_mean": 7.7, "resistivity_that_one_such_boundary_across_a_line_every_10_nm_would_add_uOhm_cm": {"r²SCAN": 2.49, "PBEsol": 2.56, "LAK": 2.37}, "copper_calculated_likewise": {"boundary": "Σ3 (11 11 -1)/(115)[1-10] asymmetric tilt boundary", "specific_resistance_fOhm_m2": {"r²SCAN": 0.105, "PBEsol": 0.104, "LAK": 0.107}, "this_boundary's_over_that": {"r²SCAN": 2.4, "PBEsol": 2.5, "LAK": 2.2}}, "the_boundary": {"about": "In r²SCAN, for the clean boundary in the periodic bicrystal. A bond joins atoms within 3.24 Å. An atom is disturbed if its neighbours lie, as a root mean square, over a tenth of the shortest bond from their places in either grain.", "lattice_constants_A": [3.801, 3.801, 3.801], "energy_J_m2": 0.948, "excess_volume_A3_per_A2": 0.17, "repeat's_area_A2": 56.3, "the_boundary's_plane_is": "no mirror or glide plane", "disturbed_atoms_per_nm2": 32.0, "net_bonds_missing_per_nm2": 12.4, "shortest_distances_A": {"bicrystal": {"Rh–Rh": 2.54}, "bulk": {"Rh–Rh": 2.69}}}, "its_electrons": {"method": "r²SCAN", "percent_reflected_at_0.15_eV_below_the_Fermi_level_at_it_and_0.15_eV_above": [38, 37, 36], "least_and_most_Bader_charge_e": {"between_the_crystals": {"Rh": [-0.03, 0.03]}, "in_the_lower_crystal": {"Rh": 0.0}}}, "structure": {"repeat_in_the_plane_A": [[2.6874, 0.0, 0.0], [1.3437, 20.9466, 0.0]], "lower_crystal": {"fills_the_heights_below_A": 1.882, "vectors_A": [[-2.6874, 0.0, 0.0], [1.3437, -20.9466, 0.0], [0.0, 3.7928, 0.2438]], "atoms_A": [["Rh", 2.016, 10.473, 8.099]]}, "atoms_between_A": [["Rh", 3.359, 20.381, 2.0], ["Rh", 2.016, 3.222, 2.235], ["Rh", 2.016, 7.022, 2.48], ["Rh", 2.016, 10.82, 2.726], ["Rh", 2.016, 14.61, 2.982], ["Rh", 2.016, 18.397, 3.233], ["Rh", 0.672, 1.231, 3.47], ["Rh", 0.672, 5.029, 3.699], ["Rh", 0.672, 8.839, 3.949], ["Rh", 3.359, 12.637, 4.199], ["Rh", 3.359, 16.418, 4.445], ["Rh", 3.359, 20.2, 4.694], ["Rh", 2.016, 3.039, 4.909], ["Rh", 2.016, 6.848, 5.146], ["Rh", 2.016, 10.661, 5.407], ["Rh", 2.016, 14.449, 5.675], ["Rh", 2.016, 18.218, 5.923], ["Rh", 0.672, 1.052, 6.163], ["Rh", 0.672, 4.849, 6.362], ["Rh", 0.672, 8.664, 6.612], ["Rh", 3.359, 12.475, 6.89], ["Rh", 3.359, 16.251, 7.155], ["Rh", 3.359, 20.009, 7.395], ["Rh", 2.016, 2.857, 7.592], ["Rh", 2.016, 6.666, 7.813], ["Rh", 2.016, 10.482, 8.08], ["Rh", 2.016, 14.295, 8.377], ["Rh", 2.016, 18.047, 8.628], ["Rh", 0.672, 0.858, 8.841], ["Rh", 0.672, 4.674, 9.019], ["Rh", 0.672, 8.488, 9.267], ["Rh", 3.359, 12.298, 9.559], ["Rh", 3.359, 16.116, 9.884], ["Rh", 3.359, 19.831, 10.115], ["Rh", 2.016, 2.669, 10.249], ["Rh", 2.016, 6.499, 10.465], ["Rh", 2.016, 10.294, 10.742], ["Rh", 2.016, 14.104, 11.052], ["Rh", 2.016, 17.926, 11.404], ["Rh", 0.672, 0.663, 11.551], ["Rh", 0.672, 4.512, 11.654], ["Rh", 0.672, 8.302, 11.933], ["Rh", 3.359, 12.088, 12.22], ["Rh", 3.359, 15.902, 12.556], ["Rh", 2.016, 2.509, 12.839], ["Rh", 3.359, 19.76, 12.974], ["Rh", 2.016, 6.302, 13.108], ["Rh", 2.016, 10.099, 13.411], ["Rh", 2.016, 13.866, 13.706], ["Rh", 2.016, 17.68, 14.086], ["Rh", 0.672, 4.274, 14.288], ["Rh", 0.672, 8.089, 14.58], ["Rh", 0.672, 1.509, 14.815], ["Rh", 3.359, 11.899, 14.908], ["Rh", 3.359, 15.639, 15.205], ["Rh", 2.016, 19.916, 15.417], ["Rh", 2.016, 6.045, 15.74], ["Rh", 2.016, 9.87, 16.058], ["Rh", 2.016, 3.319, 16.353], ["Rh", 2.016, 13.693, 16.429], ["Rh", 2.016, 17.285, 16.745], ["Rh", 2.016, 0.745, 16.983], ["Rh", 0.672, 7.801, 17.209], ["Rh", 3.359, 11.646, 17.539], ["Rh", 3.359, 19.225, 17.694], ["Rh", 0.672, 5.108, 17.838], ["Rh", 3.359, 15.472, 18.112], ["Rh", 0.672, 2.524, 18.522], ["Rh", 2.016, 9.56, 18.677], ["Rh", 2.016, 13.403, 19.052], ["Rh", 2.016, 20.907, 19.232], ["Rh", 2.016, 6.901, 19.329], ["Rh", 2.016, 18.17, 19.757], ["Rh", 2.016, 4.308, 20.013], ["Rh", 3.359, 11.321, 20.143], ["Rh", 2.016, 15.608, 20.545], ["Rh", 2.016, 1.722, 20.71], ["Rh", 0.672, 8.687, 20.811], ["Rh", 3.359, 20.002, 21.341], ["Rh", 0.672, 6.095, 21.495], ["Rh", 2.016, 13.084, 21.584], ["Rh", 3.359, 17.435, 22.018], ["Rh", 0.672, 3.5, 22.194], ["Rh", 2.016, 10.478, 22.279], ["Rh", 0.672, 0.868, 22.855], ["Rh", 3.359, 14.926, 22.848], ["Rh", 2.016, 7.889, 22.97], ["Rh", 2.016, 19.237, 23.552], ["Rh", 2.016, 5.294, 23.671], ["Rh", 3.359, 12.297, 23.707], ["Rh", 2.016, 16.704, 24.313], ["Rh", 2.016, 2.686, 24.356], ["Rh", 0.672, 9.692, 24.436], ["Rh", 2.016, 0.102, 25.056], ["Rh", 2.016, 14.132, 25.086], ["Rh", 0.672, 7.102, 25.142], ["Rh", 2.016, 11.517, 25.867], ["Rh", 3.359, 18.494, 25.79], ["Rh", 0.672, 4.503, 25.84], ["Rh", 2.016, 8.914, 26.605], ["Rh", 3.359, 15.925, 26.534], ["Rh", 0.672, 1.912, 26.546], ["Rh", 2.016, 6.316, 27.315], ["Rh", 3.359, 13.335, 27.292], ["Rh", 2.016, 20.29, 27.273], ["Rh", 2.016, 3.727, 28.022], ["Rh", 3.359, 10.733, 28.046], ["Rh", 2.016, 17.722, 28.003], ["Rh", 2.016, 1.148, 28.748], ["Rh", 0.672, 8.134, 28.777], ["Rh", 2.016, 15.141, 28.741], ["Rh", 3.359, 19.517, 29.478], ["Rh", 0.672, 5.539, 29.493], ["Rh", 2.016, 12.546, 29.486], ["Rh", 3.359, 16.938, 30.208], ["Rh", 0.672, 2.958, 30.217], ["Rh", 2.016, 9.948, 30.229], ["Rh", 3.359, 14.351, 30.94], ["Rh", 0.672, 0.375, 30.943], ["Rh", 2.016, 7.355, 30.953]], "upper_crystal": {"fills_the_heights_above_A": 31.314, "vectors_A": [[2.6874, 0.0, 0.0], [-1.3437, 6.9822, 0.0], [0.0, -2.586, 0.7314]], "atoms_A": [["Rh", 2.016, 14.08, 25.096]]}}, "notes_on_the_results": {"doubts": ["Its disturbed atoms lie in separate layers, or spread over more than 9 Å, so it may include a fault beside the named boundary, and its values are those of the whole."]}, "run_times": ["r²SCAN relaxation between two leads, in our DFT code (179 atoms): 38 s on one H100.", "r²SCAN transmission in our DFT code (245 atoms): 291 s on one H100.", "PBEsol transmission in our DFT code (245 atoms): 387 s on one H100.", "LAK transmission in our DFT code (245 atoms): 374 s on one H100."]}